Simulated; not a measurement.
{"step": "RhCl(CO)2* → RhCl(CO)* + CO*", "covered_by": "NH*, 6 in the cell, or 6.0 a nm²", "face": "Rh(111)", "about": "Part of a network of reactions for the thermal atomic layer deposition of Rh on itself. The slab was cut from the crystal at rev-vdW-DF2's lattice (a = 3.811 Å), and is 6.6 Å thick, with its lowest 50% of atoms held. In rev-vdW-DF2's tests of this slab with Cl, CO and an adatom, a finer k-mesh than the energies' moved an energy of adsorption by up to 0.01 eV (0.6%), a wider cell (where the site was the same) by 0.04 eV (2.1%), and more held layers by 0.06 eV (3.0%), where the percentages are of those energies' mean size. The clean slab has no moment in rev-vdW-DF2, but r²SCAN+rVV10 has a magnetic state that is 3 meV an atom lower, which isn't used.", "method": "Plane-wave PAW DFT in our DFT code. rev-vdW-DF2 made the structures and vibrations, from starts that learned potentials proposed, and r²SCAN+rVV10, optB88-vdW and RPBE are single points on those structures. optB88-vdW is close kin to rev-vdW-DF2, so their agreement shows little. RPBE has no dispersion, so it binds large fragments too weakly, to the slab and to each other. A star marks what is adsorbed. Energies are electronic, with no zero-point energy unless they say so. PET-MAD ran with D3 dispersion. The slab is Rh64, with its lowest 32 atoms held, in a cell of 1.01 nm² by 22.5 Å, with a dipole correction. Its k-mesh is 2×2 shifted for structures and 3×3 shifted for energies, which are extrapolated from a Gaussian smearing of 0.2 eV. Each energy had a search for lower electronic states. rev-vdW-DF2's also tested for a magnet, and the other methods have spin only where it found one. In a bond or a structure the slab's atoms are marked (s) and the layer's (l), and z is from the slab's highest atom under the layer alone. Atoms count as bonded within 1.22 times the sum of their covalent radii plus 0.1 Å, and hollows of different stacking aren't told apart. Wavenumbers are with the slab held still, so by the reduced mass the stretch of a bond to one of its atoms is too low, by up to about half where that atom is much the lighter. The layer is held still too, so the stretch of a heavy atom's bond to one of its light atoms can be several times too low. The layer's copies are spectators, and whatever the equation names is added to them. Every structure has that same count, which stay whole on the slab but are arranged anew, and its energy is taken against the layer alone, as its own search arranged it, which needn't be the lowest way. What is added can squeeze the spectators into the rest of a small cell, which can cost more than on a wide face at this coverage. Only a metal atom that is added, bare or in a complex, may bond to spectators, and not if one of its ligands is their like. Any other bond to one counts as another species, and so as another step. Whether such a layer would form, or last at a process's temperature, isn't tested here. Each reactant and product is at its lowest found, in a cell of its own with the whole layer. But RhCl(CO)2* was sought by landing the free molecule, so a lower form may lie behind a barrier. A path may pass through such a form, and the values still count from the given one.", "the_layer_alone_in_rev-vdW-DF2": {"copies_by_their_bonds": {"N to 3 Rh": 6}}, "search": "The learned potential PET-MAD began 18 scans and 40 guesses with the bonds half made, tried tops in 64 further arrangements of the spectators, and refined the lowest. DFT tried 3 of its lowest paths, and a lower one may exist. Moves between sites, of the spectators too, are taken to be faster than the step.", "known_errors": ["Against 15 barriers of small molecules on Ru, Rh, Ir and NiAl, derived from measurements (three are those of functionals that match molecular beams, one of them RPBE), the mean absolute error was 0.41 eV (46% of the mean size) in rev-vdW-DF2, 0.50 (55%) in r²SCAN+rVV10, 0.35 (39%) in optB88-vdW and 0.16 (18%) in RPBE. On average rev-vdW-DF2 put the 7 from the gas 0.56 eV (77%) too low, the 5 splittings on the surface 0.29 eV (31%) too low and the 3 recombinations 0.28 eV (22%) too high. In rev-vdW-DF2, 29 differences between them of over 0.2 eV (0.87 on average) were 58% off, and 86% had the right sign. So rev-vdW-DF2 missed our pass mark (0.2 eV and 25%, with differences under 50% off and 85% right in sign). RPBE met it. Trends between faces are barely tested. No measured case had a halogen, a precursor or a large ligand, or was on Mo or a silicide.", "In all 26 whole reactions that were checked against tabulated enthalpies (of metal halides, carbonyls and RuO₄), all four methods put the way from the gaseous precursor to the film too far uphill, by a mean 1.6 to 1.9 eV a molecule (47% to 57% of the mean size). Their spread doesn't show this error, and how it's shared among the steps is unknown.", "That check is of clean faces. Among spectators only two values were checked, water's binding among O on Ru and CO's barrier to burning among O on Rh (with 0.44 of a layer, against the measured 0.5), and the mean absolute error was 0.18 eV (20% of the mean size) in rev-vdW-DF2, 0.33 (37%) in r²SCAN+rVV10, 0.18 (21%) in optB88-vdW and 0.27 (30%) in RPBE. These are too few for a pass.", "A lower arrangement may exist. A fragment that is no step's reactant has seldom had such a start.", "Of 161 random states and tops on covered faces, a search twice as long from another seed found one lower by over 0.1 eV for 29 (18%), by 1.12 eV at most, and only a higher one for 25. It found one for 1 of the 2 that had none.", "In 14 random cases with no spin in the narrower cells, VASP's r²SCAN+rVV10 gave the saddles' heights over their two ends within 0.008 eV of this program's on average (1.0% of their mean size), and 0.04 eV at worst."], "outcome": "The top is a saddle that was converged on DFT's forces, with a negative curvature along its mode. DFT relaxations from its two sides gave the structures before and after it. Those could stop at 0.05 eV/Å, so either may be a shelf and no true minimum.", "top_above_the_reactants_eV": {"covered": {"rev-vdW-DF2": 0.4, "r²SCAN+rVV10": 0.42, "optB88-vdW": 0.38, "RPBE": 0.4, "range": "0.04 eV, 10% of their mean size (0.04 eV without RPBE)"}, "clean": {"rev-vdW-DF2": 0.29, "r²SCAN+rVV10": 0.31, "optB88-vdW": 0.27, "RPBE": 0.26}}, "top_above_the_free_molecule_eV": {"covered": {"rev-vdW-DF2": -2.74, "r²SCAN+rVV10": -3.18, "optB88-vdW": -2.77, "RPBE": -1.08, "range": "2.10 eV, 86% of their mean size (0.44 eV without RPBE)", "signs": "agree"}, "clean": {"rev-vdW-DF2": -3.29, "r²SCAN+rVV10": -3.82, "optB88-vdW": -3.26, "RPBE": -1.66}}, "rise_of_the_top_from_the_clean_face_eV": {"rev-vdW-DF2": 0.55, "r²SCAN+rVV10": 0.65, "optB88-vdW": 0.49, "RPBE": 0.58, "range": "0.16 eV, 28% of their mean size (0.16 eV without RPBE)", "signs": "agree"}, "entrance": "PET-MAD pressed the molecule through the layer onto the slab and lifted it off in several ways, and DFT relaxed only the highest point of the lowest one or two, with the height of its centre held and springs that keep its bonds from stretching far, which can raise it. A point whose layer then moved by over 0.8 Å is passed over, so the easiest way in may be lower. It lay 3.8 Å from the slab, and at -0.46 eV against the free molecule in rev-vdW-DF2. So no clear barrier over the gas was seen, but the potential may hide one further in.", "rates": {"about": "By transition-state theory, at kT/h over the highest in free energy of the top and the two sides, with no tunnelling, diffusion or count of equivalent paths. Where two fragments meet, a constant is per site, and is to be multiplied by both coverages. The adsorbate's atoms vibrate harmonically on a rigid slab, with imaginary modes and those under 50 cm⁻¹ raised to that, which understates the entropy of what is loosely bound. They leave out the layer's own vibrations and the entropy of its arrangements. The products apart have no energy here, so no rise to them is counted.", "°C": [200, 300, 400], "forward": {"rev-vdW-DF2_zero_point_change_to_the_top_eV": -0.02, "rev-vdW-DF2_prefactor_over_the_top_at_300_°C_per_s": "7.0e+12", "log10_rate_constant_per_s": {"rev-vdW-DF2": [8.7, 9.4, 10.0], "r²SCAN+rVV10": [8.5, 9.3, 9.8], "optB88-vdW": [8.9, 9.6, 10.1], "RPBE": [8.7, 9.4, 10.0], "range": [0.4, 0.3, 0.3], "range_without_RPBE": [0.4, 0.3, 0.3]}}, "from_the_gas": {"about": "Of an ideal gas that is trapped at every collision, and then either leaves or takes this step, on 15 sites a nm². It assumes a free way to where the path begins, which may be a ready hole in the layer, so the real chance may be orders of magnitude lower.", "collisions_per_site_and_s_at_10_Pa": [5800.0, 5300.0, 4900.0], "log10_chance_per_collision_if_the_way_in_is_free": {"rev-vdW-DF2": [0.0, 0.0, 0.0], "r²SCAN+rVV10": [0.0, 0.0, 0.0], "optB88-vdW": [0.0, 0.0, 0.0], "RPBE": [0.0, 0.0, 0.0], "range": [0.0, 0.0, 0.0], "range_without_RPBE": [0.0, 0.0, 0.0]}}}, "in_rev-vdW-DF2": {"apart": {"RhCl(CO)2*": "Rh to 3 Rh; C to 1 Rh (×2)"}, "along_the_path": {"before": {"eV_against_the_top_on_the_structures_mesh": -0.41, "parting_Rh1–C4_Å": 1.99, "bonded": "Rh to 3 Rh; C to 1 Rh (×2)"}, "top": {"eV_against_the_top_on_the_structures_mesh": 0.0, "parting_Rh1–C4_Å": 2.6, "bonded": "Rh to 3 Rh; C to 1 Rh (×2)"}, "after": {"eV_against_the_top_on_the_structures_mesh": -0.12, "parting_Rh1–C4_Å": 3.4, "bonded": "Rh to 3 Rh; C to 1 Rh (×2)"}}, "at_the_top": {"bonds_to_the_slab_Å": {"Rh1–Rh(s)": [2.5, 2.68, 2.89], "C2–Rh(s)": [2.02], "C4–Rh(s)": [1.86]}, "own_bonds_Å": {"Rh1–C2": 1.91, "C2–O3": 1.19, "C4–O5": 1.17, "Rh1–Cl6": 2.29}, "bader_charge_e": -0.71, "bader_charges_e": {"Rh1": 0.34, "C2": 0.79, "O3": -1.11, "C4": 0.92, "O5": -1.11, "Cl6": -0.54}, "work_function_eV": {"the_layer_alone": 3.56, "with_it": 5.02}, "wavenumbers_cm-1": "134i 43 51 75 81 93 109 161 228 244 316 396 401 415 425 532 1752 1898", "to_the_nearest_spectators_Å": ["Cl6–H(l) 2.40", "O3–H(l) 2.41", "Cl6–H(l) 2.83"], "structure_Å": "Rh1 0.00 0.00 2.00; C2 -0.89 -1.69 1.93; O3 -1.22 -2.47 2.76; C4 -2.35 1.11 1.87; O5 -2.66 1.25 2.99; Cl6 1.02 1.46 3.44; Rh(s) 1.61 -1.29 -0.02; Rh(s) 0.28 0.96 -0.29; Rh(s) -1.02 -1.37 -0.06; Rh(s) -2.38 1.04 0.01; H(l) 2.84 2.35 2.17; H(l) -3.49 -2.95 2.13; H(l) 0.17 3.84 2.16"}}, "run_times": ["a search for a fragment's layers with the learned potential PET-MAD (104 atoms): 1,187 s on 16 vCPUs (AMD EPYC).", "anneals by molecular dynamics, and relaxations with a learned potential, and not DFT (76 atoms): 93 s on one shared H100.", "relaxations with a learned potential, and not DFT (76 atoms): 1 s on one shared H100.", "rev-vdW-DF2 relaxation of a slab in our DFT code, 5 runs (76 atoms): 37 to 74 s each on 16 vCPUs (AMD EPYC, Intel Xeon).", "rev-vdW-DF2 single point on a slab in our DFT code, with a search for lower electronic states, 3 runs (76 to 82 atoms): 19 to 408 s each on 16 vCPUs (AMD EPYC).", "a search for a fragment's poses with the learned potential PET-MAD (70 atoms): 605 s on 16 vCPUs (AMD EPYC).", "a search for a step's saddles with the learned potential PET-MAD, 2 runs (70 to 82 atoms): 516 to 1,134 s each on 16 vCPUs (AMD EPYC, Intel Xeon).", "a search for a fragment's poses among spectators with the learned potential PET-MAD (82 atoms): 880 s on 16 vCPUs (AMD EPYC).", "rev-vdW-DF2 search for a saddle and its ends in our DFT code, with the learned potential PET-MAD choosing the steps (82 atoms): 1,174 s on 16 vCPUs (Intel Xeon).", "r²SCAN+rVV10 single point on a slab in our DFT code, with a search for lower electronic states, 2 runs (76 to 82 atoms): 144 to 148 s each on 16 vCPUs (AMD EPYC).", "optB88-vdW single point on a slab in our DFT code, with a search for lower electronic states, 2 runs (76 to 82 atoms): 39 to 51 s each on 16 vCPUs (AMD EPYC).", "RPBE single point on a slab in our DFT code, with a search for lower electronic states, 2 runs (76 to 82 atoms): 29 to 105 s each on 16 vCPUs (AMD EPYC, Intel Xeon).", "rev-vdW-DF2 force constants of an adsorbate by finite differences in our DFT code (82 atoms): 1,691 s on 16 vCPUs (Intel Xeon)."]}